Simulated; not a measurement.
{"formula": "GdFe3(BO3)4", "space_group": "R32", "property": "the elastic constants, and the bulk, shear and Young's moduli, in a hybrid", "method": {"name": "small strains in a hybrid, starting from the crystal as relaxed in HSEsol", "program": "dft", "run_in": "HSEsol", "as_run": ["The DFT code strained the relaxed crystal in HSEsol. Its stresses aren't corrected for its coarse k-mesh, since we make no such correction for a magnetic insulator."], "by_quantity": ["bulk modulus: HSEsol, Hill's mean"], "in_general": "The crystal is strained slightly along each independent direction, in the hybrid that relaxed it and its own magnetic order. Each cell's atoms are relaxed on a coarse k-mesh, and r²SCAN's change of stress on a fine one corrects for that, except in a magnetic or correlated insulator, or where a strain nearly closes r²SCAN's gap. The moduli are Hill's means at 0 K. The DFT code relaxes the crystal and each strained cell's atoms, and gives the stresses. Our own scripts combine them and fit the constants."}, "notes": ["The DFT code strained the relaxed crystal in HSEsol. Its stresses aren't corrected for its coarse k-mesh, since we make no such correction for a magnetic insulator."], "values": {"bulk_modulus_in_GPa": 192, "shear_modulus_in_GPa": 60, "Young's_modulus_in_GPa": 164}, "structure": {"cell": {"a": 9.5, "c": 7.515}, "sites": [["Gd", "3a", 0, 0, 0], ["Fe", "9d", 0.5492, 0, 0], ["B", "3b", 0, 0, 0.5], ["B", "9e", 0.4485, 0, 0.5], ["O", "9e", 0.5924, 0, 0.5], ["O", "9e", 0.8557, 0, 0.5], ["O", "18f", 0.0247, 0.2117, 0.1827]], "relaxed_in": "HSEsol", "starting_structure": "a measured one from the Crystallography Open Database"}, "notes_on_the_results": {"notes": ["Elastic constants in GPa (atoms relaxed under strains of about 1%, x along a and y in the plane of a and b): C₁₁ = 356, C₁₂ = 204, C₁₃ = 119, C₃₃ = 224, C₄₄ = 52.2, C₁₄ = 30.5.", "A polycrystal, by Hill's mean: bulk modulus 192 GPa, shear modulus 60.2 GPa, Young's modulus 164 GPa, Poisson's ratio 0.36."]}, "run_times": {"this_calculation": ["HSEsol relaxation in a fixed cell for the elastic constants, 5 runs (40 atoms, 3×3×3 k-mesh, spin-polarised): from 6.7 min (4 steps) to 40 min (9 steps) on 32 vCPUs, summing to 2.2 h."]}}